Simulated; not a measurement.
{"formula": "Ba2SrIrO6", "space_group": "Fm-3m", "property": "altermagnetism and spin splitting", "method": {"name": "r²SCAN", "program": "dft", "known_error": "Its classing of a given order agreed with a second analysis for all 137 antiferromagnets in our tests, so it is as sure as the calculated order and structure."}, "notes": ["These values belong to the calculated collinear order, which may well not be the real one, and another order would have others.", "The values leave out spin–orbit coupling.", "The remaining notes are on the crystal's structure and ground state.", "A real form can lie above another if it is made at high pressure or temperature. DFT can also misrank two forms, as r²SCAN puts rutile above anatase, and hcp Co above bcc.", "The magnetic orders were compared without spin–orbit coupling, which is strong on Ir, and can change which is lowest.", "r²SCAN can choose the wrong magnetic order, or give one to a crystal that really has none."], "caution": "The crystal's structure or ground state is in some doubt; see the notes after the results.", "values": {"is_altermagnet": false, "largest_spin_moment_within_a_sphere_μB": 1.17}, "structure": {"cell": {"a": 8.567}, "sites": [["Ba", "8c", 0.25, 0.25, 0.25], ["Sr", "4a", 0, 0, 0], ["Ir", "4b", 0.5, 0.5, 0.5], ["O", "24e", 0.2758, 0, 0]], "relaxed_in": "r²SCAN", "starting_structure": "a measured one from the Crystallography Open Database"}, "ground_state": {"method": "r²SCAN", "program": "dft", "energy_above_hull_meV_per_atom": 10, "magnetic_order": "antiferromagnetic", "kind_of_order_is_decided_in_this_method": false}, "notes_on_the_results": {"notes": ["In the calculated order, spins are opposed in 2/3 of the Ir–Ir pairs at 6.06 Å and in none at 8.57 Å. The real crystal's pattern can be another.", "It isn't an altermagnet, since a translation takes one spin's atoms to the other's, which makes the two spins' bands the same at every k-point. None of the orders that were searched is one.", "The remaining notes are on the crystal's structure and ground state.", "The crystal's relaxation began in space group R-3m with 10 atoms in the primitive cell, and ended within 0.03 Å of the higher symmetry of space group Fm-3m.", "The crystal lies 10 meV per atom above another structure of this formula, one from our own calculations in space group C2/m.", "The magnetic order is undecided, since the states that were compared may fill their orbitals differently.", "Without a U, the gap in r²SCAN of a compound with moments on an open d shell can be several times too narrow."]}}